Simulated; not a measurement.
{"step": "Ru(CH3)Cl3* → RuCl3* + CH3*", "face": "Ru(0001)", "about": "Part of a network of reactions for the thermal atomic layer deposition of Ru on itself. The slab was cut from the crystal at rev-vdW-DF2's lattice (a = 2.711, c = 4.276 Å), and is 6.4 Å thick, with its lowest 50% of atoms held. In rev-vdW-DF2's tests of this slab with Cl, CO and an adatom, a finer k-mesh than the energies' moved an energy of adsorption by up to 0.01 eV (0.5%), a wider cell (where the site was the same) by 0.01 eV (0.6%), and more held layers by 0.07 eV (3.3%), where the percentages are of those energies' mean size.", "method": "Plane-wave PAW DFT in our DFT code. rev-vdW-DF2 made the structures and vibrations, from starts that learned potentials proposed, and r²SCAN+rVV10, optB88-vdW and RPBE are single points on those structures. optB88-vdW is close kin to rev-vdW-DF2, so their agreement shows little, and RPBE has no dispersion, so it binds large fragments too weakly. A star marks what is adsorbed. Each fragment is alone in its cell on a clean face, where a film that grows is crowded and rough. Energies are electronic, with no zero-point energy unless they say so. The slab is Ru64, with its lowest 32 atoms held, in a cell of 1.02 nm² by 22.5 Å, with a dipole correction. Its k-mesh is 2×2 shifted for structures and 3×3 shifted for energies, which are extrapolated from a Gaussian smearing of 0.2 eV. Each energy had a search for lower electronic states. rev-vdW-DF2's also tested for a magnet, and the other methods have spin only where it found one. Wavenumbers are with the slab held still, so by the reduced mass the stretch of a bond to one of its atoms is too low, by up to about half where that atom is much the lighter. Reactants and products are each at their lowest found, and apart, from runs that aren't among those timed here. Atoms count as bonded within 1.22 times the sum of their covalent radii plus 0.1 Å, and hollows of different stacking aren't told apart.", "search": "The learned potential PET-MAD began 18 scans and 40 guesses with the bonds half made, and refined the lowest, which it also tried at 24 other places. Another learned potential climbed from 32 copies of the lowest tops. DFT tried 4 of the lowest paths, and a lower one may exist. Moves between sites and conformers are taken to be faster than the step. One calculator jumped between all these structures, which is the likely cause of any warning on its trajectory's energy.", "known_errors": ["Against 15 barriers of small molecules on Ru, Rh, Ir and NiAl, derived from measurements (three are those of functionals that match molecular beams, one of them RPBE), the mean absolute error was 0.41 eV (46% of the mean size) in rev-vdW-DF2, 0.50 (55%) in r²SCAN+rVV10, 0.35 (39%) in optB88-vdW and 0.16 (18%) in RPBE. On average rev-vdW-DF2 put the 7 from the gas 0.56 eV (77%) too low, the 5 splittings on the surface 0.29 eV (31%) too low and the 3 recombinations 0.28 eV (22%) too high. In rev-vdW-DF2, 29 differences between them of over 0.2 eV (0.87 on average) were 58% off, and 86% had the right sign. So rev-vdW-DF2 missed our pass mark (0.2 eV and 25%, with differences under 50% off and 85% right in sign). RPBE met it. Trends between faces are barely tested. No measured case had a halogen, a precursor or a large ligand, or was on Mo or a silicide.", "In all 26 whole reactions that were checked against tabulated enthalpies (of metal halides, carbonyls and RuO₄), all four methods put the way from the gaseous precursor to the film too far uphill, by a mean 1.6 to 1.9 eV a molecule (47% to 57% of the mean size). Their spread doesn't show this error, and how it's shared among the steps is unknown.", "A random 162 steps were searched again on PET-MAD alone, about three times as hard and from another seed. In rev-vdW-DF2 its top was over 0.1 eV lower (about 14% of a typical barrier) in 24, and that much higher in 11. Only 10 of the lower ones were converged saddles that lead to the products, and those were at most 0.5 eV lower.", "As a test of the program alone, VASP made r²SCAN+rVV10 single points on the same structures for 1099 steps of smaller fragments without spin. Its barriers differed from our DFT code's by a mean 0.004 eV (0.6% of their mean size), and by at most 0.03."], "outcome": "The top is a saddle that was converged on DFT's forces, with a negative curvature along its mode. DFT relaxations from its two sides gave the structures before and after it. Those could stop at 0.05 eV/Å, so either may be a shelf and no true minimum.", "top_above_the_reactants_eV": {"rev-vdW-DF2": 0.46, "r²SCAN+rVV10": 0.5, "optB88-vdW": 0.49, "RPBE": 0.55, "range": "0.09 eV, 18% of their mean size (0.04 eV without RPBE)"}, "reaction_energy_eV": {"rev-vdW-DF2": 0.05, "r²SCAN+rVV10": 0.16, "optB88-vdW": 0.1, "RPBE": 0.05, "range": "0.11 eV, of values near zero (0.11 eV without RPBE)", "signs": "agree"}, "rates": {"about": "By transition-state theory, at kT/h over the highest in free energy of the top and the two sides, with no tunnelling, diffusion or count of equivalent paths. Where two fragments meet, a constant is per site, and is to be multiplied by both coverages. The adsorbate's atoms vibrate harmonically on a rigid slab, with imaginary modes and those under 50 cm⁻¹ raised to that, which understates the entropy of what is loosely bound.", "°C": [200, 300, 400], "forward": {"rev-vdW-DF2_zero_point_change_to_the_top_eV": -0.07, "rev-vdW-DF2_prefactor_over_the_top_at_300_°C_per_s": "9.7e+12", "log10_rate_constant_per_s": {"rev-vdW-DF2": [8.7, 9.5, 10.1], "r²SCAN+rVV10": [8.3, 9.2, 9.8], "optB88-vdW": [8.5, 9.3, 9.9], "RPBE": [7.8, 8.7, 9.4], "range": [0.9, 0.8, 0.7], "range_without_RPBE": [0.4, 0.3, 0.3]}}, "backward": {"rev-vdW-DF2_zero_point_change_to_the_top_eV": -0.03, "rev-vdW-DF2_prefactor_over_the_top_at_300_°C_per_s": "1.2e+12", "log10_rate_constant_per_s": {"rev-vdW-DF2": [8.0, 8.7, 9.2], "r²SCAN+rVV10": [8.8, 9.4, 9.8], "optB88-vdW": [8.2, 8.9, 9.4], "RPBE": [7.1, 7.9, 8.5], "range": [1.7, 1.5, 1.3], "range_without_RPBE": [0.8, 0.7, 0.6]}}}, "in_rev-vdW-DF2": {"apart": {"Ru(CH3)Cl3*": "Ru to 3 Ru; C to 1 Ru; H to 1 Ru; Cl to 2 Ru (×2); Cl to 1 Ru", "RuCl3*": "Ru to 3 Ru; Cl to 1 Ru (×2); Cl to 2 Ru", "CH3*": "C to 3 Ru"}, "along_the_path": {"before": {"eV_against_the_top_on_the_structures_mesh": -0.24, "parting_Ru1–C2_Å": 2.25, "bonded": "Ru to 3 Ru; C to 1 Ru; Cl to 1 Ru; Cl to 2 Ru (×2)"}, "top": {"eV_against_the_top_on_the_structures_mesh": 0.0, "parting_Ru1–C2_Å": 2.79, "bonded": "Ru to 3 Ru; C to 2 Ru; Cl to 1 Ru (×2); Cl to 2 Ru"}, "after": {"eV_against_the_top_on_the_structures_mesh": -0.8, "parting_Ru1–C2_Å": 3.27, "bonded": "Ru to 3 Ru; C to 3 Ru; Cl to 1 Ru; Cl to 3 Ru; Cl to 2 Ru"}}, "at_the_top": {"bonds_to_the_slab_Å": {"Ru1–Ru(s)": [2.53, 2.75, 2.77], "C2–Ru(s)": [2.13, 2.46], "Cl6–Ru(s)": [2.41], "Cl7–Ru(s)": [2.51, 2.67], "Cl8–Ru(s)": [2.45]}, "own_bonds_Å": {"C2–H3": 1.12, "C2–H4": 1.13, "Ru1–H5": 1.99, "C2–H5": 1.17, "Ru1–Cl6": 2.37, "Ru1–Cl7": 2.46, "Ru1–Cl8": 2.37}, "bader_charge_e": -1.14, "bader_charges_e": {"Ru1": 0.49, "C2": -0.34, "H3": 0.04, "H4": 0.02, "H5": -0.0, "Cl6": -0.45, "Cl7": -0.44, "Cl8": -0.45}, "work_function_eV": {"clean": 5.3, "with_it": 4.84}, "d_band_centre_of_the_bonded_atoms_when_clean_eV": -1.46, "largest_move_of_a_slab_atom_Å": 0.13, "wavenumbers_cm-1": "123i 51 59 65 122 138 162 179 184 196 203 221 253 282 415 422 487 635 1199 1242 1303 2161 2648 2781", "structure_Å": "Ru1 0.00 0.00 2.15; C2 1.48 -2.34 1.81; H3 1.40 -3.38 2.21; H4 2.51 -1.97 2.07; H5 0.82 -1.75 2.59; Cl6 2.19 0.87 2.40; Cl7 -0.82 2.32 2.15; Cl8 -2.18 -0.92 2.31; Ru(s) -0.98 0.53 -0.12; Ru(s) 0.39 -1.77 0.08; Ru(s) 1.71 0.60 0.05; Ru(s) 3.06 -1.80 0.01; Ru(s) -2.35 2.91 0.03; Ru(s) 0.32 2.95 0.01; Ru(s) -2.39 -1.79 0.03"}}, "notes": ["Past the top further bonds part, to give RuCl2* + CH3* + Cl*, so the path doesn't end at the equation's products, and any backward rate follows only from detailed balance."], "run_times": ["a search for a fragment's poses with the learned potential PET-MAD (72 atoms): 358 s on 16 vCPUs (AMD EPYC).", "a search for a step's saddles with the learned potential PET-MAD (72 atoms): 1,574 s on 16 vCPUs (AMD EPYC).", "rev-vdW-DF2 search for a saddle and its ends in our DFT code, with the learned potential PET-MAD choosing the steps, 2 runs (72 atoms): 1,376 to 7,039 s each on 16 vCPUs (Intel Xeon).", "rev-vdW-DF2 relaxation of a slab in our DFT code (64 atoms): 29 s on 16 vCPUs (AMD EPYC).", "rev-vdW-DF2 single point on a slab in our DFT code, with a search for lower electronic states, 3 runs (64 to 72 atoms): 16 to 883 s each on 16 vCPUs (AMD EPYC, Intel Xeon).", "r²SCAN+rVV10 single point on a slab in our DFT code, with a search for lower electronic states, 2 runs (64 to 72 atoms): 130 to 437 s each on 16 vCPUs (AMD EPYC, Intel Xeon).", "optB88-vdW single point on a slab in our DFT code, with a search for lower electronic states, 2 runs (64 to 72 atoms): 32 to 85 s each on 16 vCPUs (AMD EPYC, Intel Xeon).", "RPBE single point on a slab in our DFT code, with a search for lower electronic states, 2 runs (64 to 72 atoms): 24 to 50 s each on 16 vCPUs (AMD EPYC).", "searches for saddles and their ends with a learned potential, and not DFT (72 atoms): 10 s on one shared H100.", "rev-vdW-DF2 force constants of an adsorbate by finite differences in our DFT code, 2 runs (72 atoms): 358 to 688 s each on 16 vCPUs (AMD EPYC, Intel Xeon)."]}